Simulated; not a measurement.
{"formula": "MgZrN2", "space_group": "Pnma", "property": "Bader charges", "method": {"name": "r²SCAN, with Bader's analysis of the density", "program": "our DFT code", "known_error": "In our tests on over 100 crystals, our DFT code's and VASP's mean charges of an element differed by 0.01 e in the median, and by about 0.3 e at most, in perchlorates, where our DFT code's match a calculation with all the electrons."}, "notes": ["Sites are numbered by element in the order of the structure's list, and are given only where an element's atoms differ by 0.05 e or more.", "A Bader charge is not an oxidation state: in a salt it's usually smaller, and in an alloy it also counts how the atoms share the space.", "Our own script averages the atoms' charges, and gives any maximum of the density on a bond between two like atoms of a non-metal or metalloid to those atoms.", "The remaining notes are on the crystal's structure and ground state.", "The gap in r²SCAN is typically 20 to 30% too narrow, by our tests."], "caution": "The crystal's structure or ground state is in some doubt; see the notes after the results.", "values": {"mean_charges_e": {"Mg": 1.71, "Zr": 2.31, "N": -2.01}, "charges_of_unlike_sites_e": {"N1": -2.04, "N2": -1.98}, "mean_basin_volumes_Å3": {"Mg": 5.1, "Zr": 11.8, "N": 18.1}}, "structure": {"cell": {"a": 6.426, "b": 4.468, "c": 7.4}, "sites": [["Mg", "4c", 0.0786, 0.25, 0.119], ["Zr", "4c", 0.0893, 0.25, 0.6308], ["N", "4c", 0.4172, 0.25, 0.6302], ["N", "4c", 0.4194, 0.25, 0.1154]], "relaxed_in": "r²SCAN", "starting_structure": "a calculated one from the Materials Project"}, "ground_state": {"method": "r²SCAN", "program": "our DFT code", "energy_above_hull_meV_per_atom": 41, "magnetic_order": "none"}, "notes_on_the_results": {"notes": ["The remaining notes are on the crystal's structure and ground state.", "The crystal lies 41 meV per atom above another structure of this formula, one from the Materials Project in space group I4_1/amd."]}, "run_times": {"this_property": ["Our DFT code, r²SCAN single point with Bader charges (16 atoms, 200 k-points): 10 s on 4 vCPUs (AMD EPYC)."]}}